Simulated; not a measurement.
{"material": "amorphous SiO₂/largely crystalline HfO₂ with an oxide layer of 75% Ac and 25% Sr", "family": "dipole layers between amorphous silica and largely crystalline hafnia", "design": {"dopant": "Ac", "codopant": "Sr", "share": 25}, "added_cations_1e14_per_cm2": {"Ac": 5.44, "Sr": 1.81}, "method": "Learned potentials made this structure. NEP89 quenched the two films, and PET-MAD relaxed them, and then, with every mass set to 25 u, melted the middle of the stack at 5000 K, held it at 3200 K for 4.5 ps, cooled it to 1400 K in 9 ps and then to 100 K, and relaxed it. r²SCAN at 500 eV (PAW, Γ point, dipole correction) then relaxed it for up to 12 steps, towards 0.12 eV/Å. Atoms tagged 0 stayed where the potentials put them, and those tagged 2 moved as one body. The undoped stacks' and crystalline oxides' values were calculated beforehand in the DFT code, with the same PAW files. A threshold shift is the vacuum step of a blank, which is the same stack with a layer of HfO₂, less this stack's.", "check_against_measurements": "This method missed its check: for six elements, differences between mean shifts were 0.32 V off, where 0.25 was allowed and predicting no change gives 0.44. That supports a large change's direction, and not its size. The other quantities are unchecked. No measured shift was compared for Ac. Measured with Sr alone, in other stacks: the most negative of five caps of unknown dose (Kirsch et al., Applied Physics Letters, 2008), whose shifts were 0.25 to 0.6 V in size (Sivasubramani et al., VLSI Symposium 2007).", "limits": "There is no silicon channel, gate metal or fixed charge, and the layer was put at the interface by hand. The potentials have no explicit long-range electrostatics. PET-MAD's energies favour large dipoles more than r²SCAN's do, so it probably exaggerates differences between layers. The slab's free faces can set its gap. The melt's height is fixed by an assumed volume for each oxide, which the added thickness mostly repeats.", "note": "This is one small glass. Its step scatters from glass to glass by 0.6 to 1.2 V, depending on the layer, so only the mean of many is a prediction. A state's shares are as the DFT code divides it among the atoms, and another division would give other shares.", "zero_of_the_shifts": "The blank only adds HfO₂ to HfO₂, which should shift nothing, yet its vacuum step lies 0.26 ± 0.05 V from that of the stack with no layer, for an unknown cause. So the zero of these shifts is unsure by about that much, and those from the blank were mostly more negative than the measured ones.", "threshold_shift_of_all_cells_V": {"mean": -0.721, "standard_error": 0.079, "cells": 128, "mean_from_the_stack_with_no_layer": -0.456}, "r2SCAN": {"vacuum_step_hafnia_less_silica_eV": -0.592, "slab_gap_eV": 3.99, "highest_filled_state_shares": {"Si": 0.0, "O": 0.94, "Hf": 0.01, "Ac": 0.04, "Sr": 0.01}, "lowest_empty_state_shares": {"Si": 0.0, "O": 0.41, "Hf": 0.59, "Ac": 0.0, "Sr": 0.0}, "threshold_shift_V": -1.034, "largest_force_left_eV_per_angstrom": 0.091, "dopants": {"Ac": {"effective_coordination_number": 5.88, "oxygen_bond_angstrom": 2.542, "share_of_its_oxygens_on_Si": 0.41, "share_of_its_oxygens_on_Hf": 0.55}, "Sr": {"effective_coordination_number": 5.1, "oxygen_bond_angstrom": 2.586, "share_of_its_oxygens_on_Si": 0.6, "share_of_its_oxygens_on_Hf": 0.5}}, "Si_O_Si_bridges": 42, "oxygens_on_one_Si": 12, "O_O_bonds": 0}, "structure_from_the_learned_potentials": {"cell_angstrom": [10.5, 10.5, 30.0], "elements": "Si Si O O Si O O Si O Si Si Si O O O O Si Si O O O O Si O O O O O Si O Si O O O O O Si O Si O Si O O O O O O O O O Si O Si Si Si Si O Si O O O O O Si Si O O O O O O Si O O O O O O Hf O O O O O Hf O O Hf O Hf O O Hf O O O Hf Hf O Hf Hf O O Hf O O O O Hf Hf O Hf Hf Hf O O O O Hf O O O O O O O Hf O Hf Hf O O Hf O O O O Hf Hf Hf O Hf O O O O O Ac O O Ac O O Sr O O Ac Ac Ac O Sr O Ac", "tags": "1001111011100101110100101010010110101001110001111110100011100001001110101122122121122222211111211212222112122221212111122211111121222121212111221111111111111111111", "positions_angstrom": [[8.729, 4.578, 12.802], [10.06, 7.42, 6.478], [2.42, 7.739, 7.617], [4.098, 7.946, 9.909], [10.359, 9.708, 12.787], [0.255, 3.361, 9.583], [7.178, 9.564, 13.712], [6.4, 3.985, 7.025], [6.879, 0.457, 11.288], [2.291, 1.209, 12.135], [3.533, 1.062, 14.915], [7.18, 6.887, 6.172], [9.618, 8.591, 7.53], [3.412, 0.787, 13.255], [2.889, 2.609, 8.541], [0.756, 9.294, 9.97], [3.114, 4.245, 11.781], [7.702, 5.419, 9.414], [6.654, 5.325, 6.082], [2.081, 5.459, 12.002], [2.307, 5.9, 5.821], [6.117, 7.909, 5.442], [5.453, 7.307, 10.69], [0.992, 3.598, 7.015], [6.279, 6.175, 9.841], [8.722, 7.001, 5.613], [6.46, 8.437, 11.365], [6.251, 1.048, 8.589], [8.091, 9.01, 7.895], [7.078, 4.749, 12.715], [3.432, 8.661, 8.467], [2.42, 0.767, 10.618], [8.426, 8.143, 15.676], [0.709, 1.144, 8.462], [8.258, 4.296, 10.472], [4.889, 4.062, 7.594], [9.342, 3.086, 10.422], [2.571, 5.163, 8.295], [4.986, 8.916, 6.067], [1.771, 4.161, 15.327], [1.535, 0.051, 9.414], [9.01, 9.479, 11.848], [0.806, 8.001, 5.574], [0.138, 6.085, 7.239], [6.625, 2.439, 6.444], [8.042, 0.277, 16.135], [8.608, 1.755, 9.838], [9.491, 3.145, 12.088], [2.241, 2.846, 12.186], [8.889, 6.471, 9.399], [5.582, 5.305, 13.049], [2.778, 10.134, 8.46], [7.385, 9.591, 12.052], [1.266, 2.675, 8.35], [3.678, 4.028, 8.661], [6.469, 0.862, 6.964], [5.593, 5.907, 14.54], [8.321, 9.618, 15.011], [9.112, 4.243, 14.349], [7.447, 4.266, 8.224], [7.717, 10.283, 6.908], [4.834, 8.659, 7.673], [3.55, 8.438, 5.38], [7.392, 0.677, 9.742], [1.484, 5.181, 7.07], [7.299, 7.582, 7.658], [3.849, 4.199, 10.284], [7.939, 9.676, 9.351], [0.661, 8.339, 12.763], [5.354, 0.035, 6.039], [9.674, 10.169, 14.212], [2.321, 7.546, 6.002], [10.446, 9.537, 16.706], [2.004, 0.984, 15.461], [3.559, 4.343, 24.569], [6.004, 7.837, 24.617], [5.211, 7.703, 17.122], [6.324, 6.085, 22.805], [7.441, 0.837, 23.084], [10.118, 5.771, 19.515], [3.603, 6.082, 22.608], [2.979, 2.258, 18.152], [1.662, 4.48, 18.221], [8.858, 9.585, 22.608], [7.441, 4.336, 23.091], [8.812, 7.837, 24.565], [3.558, 0.838, 24.56], [2.192, 7.834, 23.086], [5.999, 0.832, 24.609], [8.652, 2.345, 20.489], [4.981, 1.7, 19.764], [3.636, 9.379, 19.29], [0.857, 9.869, 20.362], [10.004, 5.966, 16.585], [8.805, 0.839, 24.561], [10.305, 2.951, 19.502], [3.134, 3.669, 16.777], [10.106, 6.085, 24.194], [9.691, 9.162, 19.229], [2.192, 4.336, 23.091], [4.857, 9.583, 24.188], [6.323, 2.587, 22.802], [1.078, 9.586, 22.806], [10.089, 4.362, 17.81], [1.549, 7.962, 20.904], [6.003, 4.332, 24.62], [1.206, 7.54, 18.178], [8.851, 2.59, 22.608], [4.855, 6.084, 24.196], [2.189, 0.837, 23.089], [3.602, 2.593, 22.61], [9.738, 7.781, 17.48], [7.444, 7.835, 23.09], [9.721, 0.688, 17.599], [1.073, 6.084, 22.799], [2.352, 0.819, 20.903], [4.838, 4.366, 17.544], [7.81, 7.802, 21.004], [1.756, 2.522, 19.662], [8.81, 4.343, 24.566], [3.605, 9.583, 22.604], [1.072, 2.586, 22.799], [6.114, 9.448, 19.781], [6.157, 6.102, 19.563], [2.298, 4.186, 20.766], [7.592, 4.137, 20.911], [4.534, 0.048, 20.596], [0.997, 0.552, 18.69], [10.104, 9.584, 24.195], [1.644, 6.298, 19.706], [0.754, 7.833, 24.616], [0.748, 0.837, 24.618], [4.854, 2.585, 24.195], [2.542, 7.786, 15.174], [0.752, 4.333, 24.616], [3.608, 6.442, 19.451], [3.561, 7.836, 24.559], [5.078, 7.746, 19.025], [10.103, 2.586, 24.193], [8.161, 6.004, 20.061], [8.04, 7.222, 18.334], [8.13, 9.699, 20.416], [6.328, 9.584, 22.797], [8.851, 6.087, 22.608], [9.592, 5.883, 12.389], [7.274, 0.927, 21.089], [10.068, 2.5, 16.814], [4.829, 4.209, 20.141], [9.89, 0.612, 20.905], [8.15, 4.422, 18.316], [2.414, 9.345, 16.924], [8.186, 1.063, 18.824], [4.204, 2.431, 15.487], [4.777, 8.222, 14.385], [4.397, 4.212, 12.806], [5.02, 6.571, 12.095], [6.758, 5.766, 16.676], [0.232, 2.463, 14.445], [0.312, 7.0, 10.571], [0.806, 0.586, 12.584], [5.938, 1.221, 17.347], [4.404, 10.366, 15.598], [0.974, 6.311, 14.336]]}, "structure_after_r2SCAN": {"cell_angstrom": [10.5, 10.5, 30.0], "elements": "Si Si O O Si O O Si O Si Si Si O O O O Si Si O O O O Si O O O O O Si O Si O O O O O Si O Si O Si O O O O O O O O O Si O Si Si Si Si O Si O O O O O Si Si O O O O O O Si O O O O O O Hf O O O O O Hf O O Hf O Hf O O Hf O O O Hf Hf O Hf Hf O O Hf O O O O Hf Hf O Hf Hf Hf O O O O Hf O O O O O O O Hf O Hf Hf O O Hf O O O O Hf Hf Hf O Hf O O O O O Ac O O Ac O O Sr O O Ac Ac Ac O Sr O Ac", "tags": "1001111011100101110100101010010110101001110001111110100011100001001110101122122121122222211111211212222112122221212111122211111121222121212111221111111111111111111", "positions_angstrom": [[8.565, 4.537, 12.682], [10.06, 7.42, 6.478], [2.42, 7.739, 7.617], [4.029, 7.911, 9.868], [10.226, 9.666, 12.692], [0.238, 3.36, 9.558], [7.004, 9.485, 13.584], [6.4, 3.985, 7.025], [6.811, 0.447, 11.243], [2.169, 1.18, 12.078], [3.343, 0.995, 14.814], [7.18, 6.887, 6.172], [9.618, 8.591, 7.53], [3.295, 0.733, 13.163], [2.889, 2.609, 8.541], [0.72, 9.274, 9.907], [3.001, 4.195, 11.736], [7.674, 5.424, 9.4], [6.654, 5.325, 6.082], [1.975, 5.416, 11.888], [2.307, 5.9, 5.821], [6.117, 7.909, 5.442], [5.382, 7.255, 10.618], [0.992, 3.598, 7.015], [6.217, 6.13, 9.768], [8.722, 7.001, 5.613], [6.375, 8.405, 11.223], [6.251, 1.048, 8.589], [8.091, 9.01, 7.895], [6.917, 4.684, 12.531], [3.432, 8.661, 8.467], [2.385, 0.736, 10.58], [8.241, 8.028, 15.47], [0.709, 1.144, 8.462], [8.246, 4.294, 10.437], [4.889, 4.062, 7.594], [9.317, 3.072, 10.373], [2.571, 5.163, 8.295], [4.986, 8.916, 6.067], [1.498, 4.05, 15.161], [1.51, 0.028, 9.386], [8.895, 9.428, 11.745], [0.806, 8.001, 5.574], [0.138, 6.085, 7.239], [6.625, 2.439, 6.444], [7.767, 0.149, 15.985], [8.594, 1.744, 9.779], [9.403, 3.097, 12.025], [2.112, 2.811, 12.097], [8.844, 6.478, 9.347], [5.453, 5.249, 12.939], [2.778, 10.134, 8.46], [7.276, 9.538, 11.956], [1.266, 2.675, 8.35], [3.678, 4.028, 8.661], [6.469, 0.862, 6.964], [5.471, 5.865, 14.412], [8.13, 9.523, 14.863], [8.861, 4.19, 14.238], [7.447, 4.266, 8.224], [7.717, 10.283, 6.908], [4.834, 8.659, 7.673], [3.55, 8.438, 5.38], [7.378, 0.672, 9.731], [1.484, 5.181, 7.07], [7.299, 7.582, 7.658], [3.827, 4.179, 10.274], [7.923, 9.678, 9.335], [0.531, 8.305, 12.696], [5.354, 0.035, 6.039], [9.48, 10.136, 14.089], [2.321, 7.546, 6.002], [10.15, 9.442, 16.542], [1.798, 0.939, 15.301], [3.094, 4.246, 24.337], [5.539, 7.74, 24.385], [4.88, 7.617, 16.943], [5.859, 5.988, 22.573], [6.976, 0.741, 22.853], [9.755, 5.634, 19.386], [3.138, 5.985, 22.377], [2.623, 2.151, 17.963], [1.311, 4.364, 18.054], [8.393, 9.488, 22.376], [6.976, 4.24, 22.859], [8.347, 7.741, 24.334], [3.093, 0.741, 24.328], [1.727, 7.738, 22.855], [5.534, 0.736, 24.378], [8.227, 2.273, 20.238], [4.56, 1.57, 19.578], [3.239, 9.245, 19.126], [0.455, 9.759, 20.159], [9.632, 5.812, 16.464], [8.34, 0.743, 24.329], [9.952, 2.83, 19.386], [2.83, 3.564, 16.612], [9.641, 5.988, 23.962], [9.308, 9.095, 19.0], [1.728, 4.24, 22.859], [4.392, 9.486, 23.956], [5.858, 2.491, 22.571], [0.613, 9.489, 22.575], [9.751, 4.224, 17.686], [1.146, 7.851, 20.714], [5.538, 4.236, 24.388], [0.85, 7.411, 18.009], [8.386, 2.494, 22.377], [4.39, 5.987, 23.964], [1.724, 0.74, 22.857], [3.137, 2.496, 22.378], [9.425, 7.667, 17.295], [6.979, 7.738, 22.858], [9.373, 0.555, 17.449], [0.608, 5.988, 22.568], [1.939, 0.711, 20.71], [4.491, 4.283, 17.409], [7.378, 7.723, 20.79], [1.407, 2.395, 19.467], [8.345, 4.246, 24.334], [3.14, 9.486, 22.372], [0.607, 2.489, 22.567], [5.728, 9.364, 19.537], [5.821, 6.008, 19.309], [1.876, 4.109, 20.588], [7.145, 4.048, 20.724], [4.144, -0.078, 20.402], [0.65, 0.468, 18.524], [9.64, 9.488, 23.964], [1.285, 6.162, 19.537], [0.289, 7.736, 24.384], [0.283, 0.74, 24.386], [4.389, 2.489, 23.963], [2.287, 7.675, 15.076], [0.288, 4.236, 24.385], [3.245, 6.342, 19.29], [3.096, 7.739, 24.327], [4.713, 7.638, 18.827], [9.638, 2.489, 23.961], [7.799, 5.91, 19.905], [7.747, 7.104, 18.172], [7.731, 9.618, 20.186], [5.863, 9.487, 22.565], [8.386, 5.991, 22.376], [9.446, 5.841, 12.311], [6.86, 0.832, 20.868], [9.739, 2.375, 16.698], [4.44, 4.141, 19.965], [9.472, 0.498, 20.691], [7.817, 4.207, 18.228], [2.111, 9.279, 16.782], [7.793, 0.958, 18.622], [4.017, 2.356, 15.393], [4.515, 8.11, 14.355], [4.264, 4.152, 12.772], [4.912, 6.516, 11.99], [6.488, 5.62, 16.582], [-0.066, 2.334, 14.337], [0.319, 6.954, 10.539], [0.666, 0.544, 12.468], [5.606, 1.073, 17.198], [4.173, 10.285, 15.518], [0.656, 6.199, 14.272]]}, "run_times": ["melt and quench of 2 cells with the learned potential PET-MAD, 64 runs (163 atoms): 2,123 to 6,211 s each on 4 vCPUs (AMD EPYC, Intel Xeon).", "r²SCAN relaxation, 128 runs (163 atoms): 343 to 2,501 s each on 16 vCPUs (AMD EPYC, Intel Xeon).", "HSE06 single point, 4 runs (163 atoms): 776 to 2,224 s each on 16 vCPUs (AMD EPYC, Intel Xeon)."]}